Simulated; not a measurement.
{"formula": "Y4GaTe2S", "space_group": "P2/m", "property": "plasma frequency and Fermi velocity", "method": {"name": "r²SCAN+rVV10", "program": "The DFT code and BoltzTraP2 26.3.1", "known_error": "In our tests on 28 metals, its plasma frequencies missed the measured ones by 13% in the median and were mostly too high, most of all in the magnets Fe and FeSn, at 1.7 and 2.6 times the measured."}, "notes": ["BoltzTraP2 interpolated the bands from 732 irreducible k-points. The sums over the Fermi surface are at 300 K, without spin–orbit coupling. The plasma frequency is Drude's, unscreened. All electrons are taken to have one mean free path λ, which isn't calculated. Correlations that make electrons heavier are left out."], "structure": {"cell": {"a": 7.2, "b": 4.14, "c": 7.432, "beta": 108.81}, "sites": [["Y", "2m", 0.2579, 0, 0.7843], ["Y", "2n", 0.2383, 0.5, 0.2216], ["Ga", "1a", 0, 0, 0], ["Te", "1f", 0, 0.5, 0.5], ["Te", "1g", 0.5, 0, 0.5], ["S", "1e", 0.5, 0.5, 0]], "relaxed_in": "r²SCAN+rVV10", "starting_structure": "a calculated one from the Alexandria database"}, "values": {"plasma_frequency_eV": 3.24, "rms_fermi_velocity_1e5_m_per_s": 5.21, "resistivity_times_mean_free_path_1e-16_ohm_m2": 25.7, "lowest_plasma_frequency_eV": 2.67, "highest_plasma_frequency_eV": 3.53, "resistivity_times_mean_free_path_along_best_axis_1e-16_ohm_m2": 21.1, "resistivity_times_mean_free_path_along_worst_axis_1e-16_ohm_m2": 34.7}, "ground_state": {"method": "r²SCAN+rVV10", "program": "dft", "energy_above_hull_meV_per_atom": 24, "magnetic_order": "none"}, "notes_on_the_results": {"notes": ["The plasma frequency is 3.53 eV along b, 3.46 at 15° from a and 2.67 at 15° from the normal to the ab plane, with a root mean square of 3.24. On their own k-mesh, these sums have 0.39 states per eV and atom at the Fermi level.", "The resistivity times λ is 21.1 × 10⁻¹⁶ Ω m² along b, 24.7 at 11° from a and 34.7 at 11° from the normal to the ab plane, with a harmonic mean of 25.7."]}, "run_times": {"this_property": ["r²SCAN+rVV10 single point with band energies, 5 runs (8 atoms, 240 k-points): from 10 s (bands at 110 k-points) to 20 s (bands at 732 k-points) on 16 vCPUs (AMD EPYC), summing to 67 s.", "BoltzTraP2, band interpolation and Boltzmann transport, 3 runs (8 atoms, 4 bands): from 2 s (110 irreducible k-points) to 4 s (732 irreducible k-points) on 4 vCPUs (Intel Xeon), summing to 9 s.", "Together these used 18 vCPU-minutes."]}}